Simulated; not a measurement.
{"formula": "Ti2IrZn5", "space_group": "Pbam", "property": "plasma frequency and Fermi velocity", "method": {"name": "r²SCAN", "program": "The DFT code and BoltzTraP2 26.3.1", "known_error": "In our tests on 28 metals, its plasma frequencies missed the measured ones by 13% in the median and were mostly too high, most of all in the magnets Fe and FeSn, at 1.7 and 2.6 times the measured."}, "notes": ["BoltzTraP2 interpolated the bands from 165 irreducible k-points. The sums over the Fermi surface are at 300 K, without spin–orbit coupling. The plasma frequency is Drude's, unscreened. All electrons are taken to have one mean free path λ, which isn't calculated. Correlations that make electrons heavier are left out."], "structure": {"cell": {"a": 5.64, "b": 11.326, "c": 3.628}, "sites": [["Ti", "4g", 0.2243, 0.1196, 0], ["Ir", "2b", 0, 0, 0.5], ["Zn", "2d", 0, 0.5, 0.5], ["Zn", "4g", 0.2294, 0.3723, 0], ["Zn", "4h", 0.0282, 0.7533, 0.5]], "relaxed_in": "r²SCAN", "starting_structure": "a calculated one from the Alexandria database"}, "values": {"plasma_frequency_eV": 3.57, "rms_fermi_velocity_1e5_m_per_s": 3.81, "resistivity_times_mean_free_path_1e-16_ohm_m2": 15.5, "lowest_plasma_frequency_eV": 2.0, "highest_plasma_frequency_eV": 5.17, "resistivity_times_mean_free_path_along_best_axis_1e-16_ohm_m2": 7.54, "resistivity_times_mean_free_path_along_worst_axis_1e-16_ohm_m2": 46.4}, "ground_state": {"method": "r²SCAN", "program": "dft", "energy_above_hull_meV_per_atom": 66, "magnetic_order": "none"}, "notes_on_the_results": {"notes": ["The plasma frequency is 5.17 eV along c, 2.74 along a and 2.00 along b, with a root mean square of 3.57. On their own k-mesh, these sums have 0.49 states per eV and atom at the Fermi level.", "The resistivity times λ is 7.54 × 10⁻¹⁶ Ω m² along c, 25.7 along a and 46.4 along b, with a harmonic mean of 15.5."]}, "run_times": {"this_property": ["r²SCAN single point with band energies, 3 runs (16 atoms, 216 k-points): from 15 s (bands at 70 k-points) to 32 s (bands at 320 k-points) on 16 vCPUs (AMD EPYC), summing to 64 s.", "BoltzTraP2, band interpolation and Boltzmann transport, 2 runs (16 atoms, 11 bands): 4 s (70 irreducible k-points) and 5 s (165 irreducible k-points) on 4 vCPUs (AMD EPYC).", "Together these used 18 vCPU-minutes."]}}